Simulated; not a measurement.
{"formula": "NaCd(BF4)F2", "space_group": "C2", "property": "effective masses", "method": {"name": "r²SCAN without spin–orbit coupling or phonons, as the bare bands' conductivity masses, averaged over each edge's carriers at 300 K", "program": "The DFT code and BoltzTraP2 26.3.1", "known_error": "We have no test on bands as narrow as its holes', whose masses depend strongly on the functional, and whose real carriers often hop as small polarons, while in our tests the electrons' masses of 12 semiconductors were 8% off HSE06's."}, "notes": ["A carrier's mass is the harmonic mean over directions.", "The distance to the next band is the least at one k-point, among the states within 0.1 eV of the edge.", "Values are capped at 50 mₑ. A heavier mass is only rough, and the interpolation's noise can make it far too light.", "Coordinates of k are in the reciprocal axes of the conventional cell.", "The remaining notes are on the crystal's structure and ground state.", "The gap of a halide in r²SCAN is typically 25 to 35% too narrow, by our tests."], "structure": {"cell": {"a": 4.057, "b": 13.779, "c": 4.162, "beta": 91.54}, "sites": [["Na", "2a", 0, 0, 0], ["Cd", "2b", 0, 0.3584, 0.5], ["B", "2b", 0, 0.6639, 0.5], ["F", "2a", 0, 0.4102, 0], ["F", "2b", 0, 0.9225, 0.5], ["F", "4c", 0.1909, 0.6064, 0.7043], ["F", "4c", 0.2032, 0.7251, 0.3158]], "relaxed_in": "r²SCAN", "starting_structure": "a calculated one from the Alexandria database"}, "values": {"electron_mass_mₑ": 0.66, "electron_masses_by_direction_mₑ": {"at 16° from [101]": 0.56, "at 15° from [10−1]": 0.57, "along b": 1.0}, "electron_density_of_states_mass_mₑ": 0.67, "effective_density_of_conduction_states_at_300_K_per_cm3": 1.4e+19, "conduction_bottom_at": "Γ", "distance_to_the_next_conduction_band_eV": 4.1, "hole_mass_mₑ": 3.1, "hole_masses_by_direction_mₑ": {"at 16° from the normal to the ab plane": 1.6, "at 16° from a": 2.8, "along b": "over 50"}, "hole_density_of_states_mass_mₑ": 5.5, "effective_density_of_valence_states_at_300_K_per_cm3": 3.3e+20, "valence_top_at": "zone-boundary point k = (0.5, 0.5, −0.5)", "distance_to_the_next_valence_band_eV": 0.66}, "ground_state": {"method": "r²SCAN", "program": "dft", "energy_above_hull_meV_per_atom": 66, "magnetic_order": "none"}, "notes_on_the_results": {"notes": ["Holes, whose edge lies at the zone-boundary point k = (0.5, 0.5, −0.5): 1.63 mₑ at 16° from the normal to the ab plane, 2.84 at 16° from a and 1100 along b, with a harmonic mean of 3.10. Their density-of-states mass, with all bands and valleys, is 5.53 mₑ. At the edge's own wavevector, the next band lies 0.70 eV lower. Among the states within 0.1 eV of the edge, that vertical distance falls to about 0.66 eV."]}, "run_times": {"this_property": ["r²SCAN single point with band energies, 3 runs (9 atoms, 72 k-points): from 8 s (bands at 1 k-point) to 28 s (bands at 175 k-points) on 4 vCPUs (Intel Xeon), summing to 59 s.", "r²SCAN single point with band energies, 3 runs (9 atoms, 72 k-points): from 5 s (bands at 320 k-points) to 24 s (bands at 303 k-points) on 16 vCPUs, summing to 41 s.", "BoltzTraP2, band interpolation and Boltzmann transport (9 atoms, 2 bands, 591 irreducible k-points): 8 s on 4 vCPUs (AMD EPYC).", "Together these used 15 vCPU-minutes."]}}